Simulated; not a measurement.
{"formula": "C8H6Br2Cu2N4", "space_group": "P2_1/c", "property": "Bader charges", "method": {"name": "r²SCAN+rVV10, with Bader's analysis of the density", "program": "our DFT code", "known_error": "In our tests on over 100 crystals, our DFT code's and VASP's mean charges of an element differed by 0.01 e in the median, and by about 0.3 e at most, in perchlorates, where our DFT code's match a calculation with all the electrons."}, "notes": ["Sites are numbered by element in the order of the structure's list, and are given only where an element's atoms differ by 0.05 e or more.", "A Bader charge is not an oxidation state: in a salt it's usually smaller, and in an alloy it also counts how the atoms share the space.", "Our own script averages the atoms' charges, and gives any maximum of the density on a bond between two like atoms of a non-metal or metalloid to those atoms.", "The remaining notes are on the crystal's structure and ground state.", "r²SCAN binds monovalent Cu in halides too weakly against divalent Cu and the metal, by 0.3 to 0.5 eV for each Cu atom in our tests against measurement. So it makes the real CuCl, CuBr and CuI unstable, and halides with less Cu too stable.", "r²SCAN+rVV10 puts Cu's and Ag's filled d levels too high, so such a compound's gap is typically 0.6 to 1.1 eV too narrow, and can close."], "structure": {"cell": {"a": 6.369, "b": 13.754, "c": 6.691, "beta": 113.04}, "sites": [["Cu", "4e", 0.0106, 0.2357, 0.2295], ["C", "4e", 0.1948, 0.5526, 0.2394], ["C", "4e", 0.3154, 0.6118, 0.922], ["C", "4e", 0.3384, 0.0069, 0.6847], ["C", "4e", 0.4145, 0.5255, 0.0272], ["N", "4e", 0.1183, 0.6383, 0.1438], ["N", "4e", 0.1693, 0.6647, 0.9741], ["H", "4e", 0.1377, 0.5327, 0.3668], ["H", "4e", 0.3523, 0.6419, 0.7896], ["H", "4e", 0.3893, 0.0754, 0.7696], ["Br", "4e", 0.2561, 0.172, 0.0566]], "relaxed_in": "r²SCAN+rVV10", "starting_structure": "a measured one from the Crystallography Open Database"}, "values": {"mean_charges_e": {"Cu": 0.72, "C": 0.28, "N": -0.76, "H": 0.11, "Br": -0.63}, "charges_of_unlike_sites_e": {"C1": 0.52, "C2": 0.56, "C3": 0.0, "C4": 0.03}, "mean_basin_volumes_Å3": {"Cu": 14.2, "C": 10.0, "N": 12.0, "H": 6.5, "Br": 37.3}}, "ground_state": {"method": "r²SCAN+rVV10", "program": "our DFT code", "energy_above_hull_meV_per_atom": 294, "magnetic_order": "none"}, "run_times": {"this_property": ["Our DFT code, r²SCAN+rVV10 single point with Bader charges (44 atoms, 90 k-points): 37 s on 16 vCPUs (AMD EPYC)."]}}